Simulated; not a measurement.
{"formula": "Cs2PbPuSe4", "space_group": "P2/m", "property": "altermagnetism and spin splitting", "method": {"name": "r²SCAN+rVV10", "program": "dft", "known_error": "Its classing of a given order agreed with a second analysis for all 137 antiferromagnets in our tests, so it is as sure as the calculated order and structure."}, "notes": ["These values belong to the calculated collinear order, which may well not be the real one, and another order would have others.", "The values leave out spin–orbit coupling.", "The remaining notes are on the crystal's structure and ground state.", "A partly filled 5f shell has several states in r²SCAN, and a calculation can end in one that is up to 0.1 eV per atom above the lowest, with another gap and another ranking of the magnetic orders.", "The moments on plutonium are the spins alone, without the orbital moment, which opposes the spin and is usually as large or larger. The real moments on plutonium, and their order, may be quite different, or they may vanish. With five 5f electrons plutonium's real moment is about 1 μB at most, and with six it is zero, so a larger spin here doesn't mean a larger real moment.", "r²SCAN puts the filled 5f levels of plutonium too high and the empty ones too low, so the real gap may be much wider than r²SCAN's.", "r²SCAN+rVV10 can choose the wrong magnetic order, or give one to a crystal that really has none."], "values": {"is_altermagnet": false, "largest_spin_moment_within_a_sphere_μB": 4.29}, "structure": {"cell": {"a": 7.582, "b": 4.357, "c": 8.59, "beta": 106.76}, "sites": [["Cs", "1a", 0, 0, 0], ["Cs", "1e", 0.5, 0.5, 0], ["Pb", "1f", 0, 0.5, 0.5], ["Pu", "1g", 0.5, 0, 0.5], ["Se", "2m", 0.2553, 0, 0.6908], ["Se", "2n", 0.2893, 0.5, 0.3145]], "relaxed_in": "r²SCAN+rVV10", "starting_structure": "a calculated one from the Alexandria database"}, "ground_state": {"method": "r²SCAN+rVV10", "program": "dft", "energy_above_hull_meV_per_atom": 0, "magnetic_order": "antiferromagnetic"}, "notes_on_the_results": {"notes": ["In the calculated order, spins are parallel out to 4.36 Å, and opposed in all of the Pu–Pu pairs at 7.58 Å and in all at 8.59 Å. The real crystal's pattern can be another.", "It isn't an altermagnet, since a translation takes one spin's atoms to the other's, which makes the two spins' bands the same at every k-point. None of the orders that were searched is one."]}}